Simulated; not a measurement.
{"formula": "MnF2", "space_group": "P4_2/mnm", "property": "the elastic constants, and the bulk, shear and Young's moduli", "method": {"name": "small strains, starting from the crystal as relaxed in RPBE", "program": "our DFT code", "run_in": "RPBE", "as_run": ["Our DFT code strained the relaxed crystal, in RPBE."], "in_general": "The cell is strained slightly along each independent direction, its atoms are relaxed, and the elastic constants are read from the stresses, in the ground state's own method and magnetic order. The moduli are Hill's means for a dense polycrystal at 0 K. They say how a perfect crystal gives at first, and nothing of when it yields or breaks. Our DFT code, VASP or ABINIT gives the forces and stresses, and our own scripts fit the constants to them. Outside our DFT code they also relax the atoms, and they correct VASP's stress for its cutoff."}, "notes": ["Our DFT code strained the relaxed crystal, in RPBE."], "structure": {"cell": {"a": 5.03, "c": 3.362}, "sites": [["Mn", "2a", 0, 0, 0], ["F", "4f", 0.3044, 0.3044, 0]], "relaxed_in": "RPBE", "starting_structure": "a measured one from the Crystallography Open Database"}, "values": {"bulk_modulus_in_GPa": 72, "shear_modulus_in_GPa": 26, "Young's_modulus_in_GPa": 70}, "notes_on_the_results": {"notes": ["Elastic constants in GPa (atoms relaxed under strains of about 1%, x along a and y in the plane of a and b): C₁₁ = 84.8, C₁₂ = 60.4, C₁₃ = 58.8, C₃₃ = 137, C₄₄ = 24.5, C₆₆ = 54.9.", "A polycrystal, by Hill's mean: bulk modulus 72.1 GPa, shear modulus 26.3 GPa, Young's modulus 70.3 GPa, Poisson's ratio 0.34."]}, "run_times": {"this_calculation": ["Our DFT code, RPBE relaxation in a fixed cell for the elastic constants, 2 runs (6 atoms, 192 k-points, spin-polarised, 3 steps): 8 to 10 s each on 16 vCPUs (Intel Xeon).", "Our DFT code, RPBE relaxation in a fixed cell for the elastic constants, 3 runs (6 atoms, 192 k-points, spin-polarised): from 6 s (1 step) to 14 s (4 steps) on 4 vCPUs (Intel Xeon), summing to 31 s.", "Together these used 6.9 vCPU-minutes."]}}